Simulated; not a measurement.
{"material": "GaSe-type GaInS₂ (S–In–Ga–S from the bottom) on ZrS₂, parallel", "series": ["One layer on ZrS₂, parallel, on a common lattice: the upper layer changes", "GaSe-type GaInS₂ (S–In–Ga–S from the bottom) on one layer, parallel, on a common lattice: the lower layer changes"], "method": "Plane-wave PAW DFT in VASP, with static nuclei and a dipole correction, for a free-standing stack. It's relaxed in r²SCAN+rVV10 at 480 eV and 12×12 k-points, and again in each of rev-vdW-DF2, optB86b-vdW and LDA, on that method's own lattice. The layers are strained to one lattice, at which their tensions cancel, so there is no moiré. HSE06-D3(BJ) gives single points on the r²SCAN+rVV10 structures, at 350 eV and 9×9 k-points. Levels are generalised Kohn–Sham ones, on the mesh and the lines of symmetry, or for HSE06 on its mesh and at the main method's edges and valleys. Spin–orbit coupling is left out unless it's named, and starts with spin were tried in r²SCAN+rVV10. Each layer's type of structure is assumed, and it may never have been made in that form. The whole upper layer is shifted along the cell's long diagonal, and at each shift only its mean place in the plane is held. Each stacking keeps its symmetry, which in the hollows is threefold. Barriers and stresses are read from a Fourier series through those energies and slopes. Real bilayers switch by moving their walls, so the barrier gives no coercive field. The FFT grids are set by hand, so that compared runs share them, and VASP warns wherever one is under its accurate size.", "definitions": "In the eclipsed stacking the facing anions lie over each other, and the hollow ones are a third and two thirds of the cell's long diagonal from it. A stacking's letters are its planes' sites from the bottom, with capitals for the anions and a space between layers. Two layers are parallel if the sites run the same way from the first plane of each to its second. The binding energy is against the layers alone on the same lattice, per area of one interface, and a spacing is between the facing planes of atoms. The potential's step is the electrostatic potential in the vacuum above less that below, and so is positive where the dipole points up. An electron's vacuum level is that much higher below than above. The polarisation is the dipole per area, which is ε₀ times the step. The moved electrons are those that cross the middle of a gap as the layers are put together.", "known_errors": ["Against measurements, r²SCAN+rVV10's mean absolute error, as a share of their mean, is 16% for the steps of BN's and four dichalcogenides' parallel stacks of 2 to 6 layers (chiefly Wang et al., arXiv:2108.07659, and Cao et al., arXiv:2407.20303; 14 values, mostly too low; 18% in changes between like cases, with 13 of 16 the right way; mark met); 2.8% for a BN bilayer's steps up to 1.7 GPa (arXiv:2609.30491; 5 values, mostly too high; 13% in changes between like cases, with 10 of 10 the right way; mark met); 6% for the splittings at K between the layers of WSe₂ (2 values; 36% in changes between like cases, with 1 of 1 the right way; mark met); 7% for bilayers' shear modes (10 values, mostly too low; 29% in changes between like cases, with 4 of 4 the right way; mark met); 6% for their breathing modes (7 values, mostly too low; 48% in changes between like cases, with 5 of 5 the right way; mark met); 51% for a shear wall's width in WS₂ (Weston et al., arXiv:1911.12664, who don't define it; 1 value, too high; mark missed); 0.3% for hexagonal layers' lattice constants, against their bulk crystals' (11 values, mostly too high; 2.2% in changes between like cases, with 53 of 53 the right way; mark met); 1.6% for the distances between layers' middles, against their bulk crystals' (13 values, mostly too high; 3.4% in changes between like cases, with 67 of 67 the right way; mark met). The marks are our own, and were set beforehand.", "Barriers and binding energies weren't checked against measurements. In an early sample of these bilayers, the bridge's energy differs from the RPA's by 6% (40 cases, and 30% at worst) in r²SCAN+rVV10, and by 77% (40 cases, mostly above, and 124% at worst) in HSE06-D3(BJ). Neither the RPA nor HSE06-D3(BJ) has its own spacings, on which that energy depends steeply.", "The LDA has no long-range dispersion. Its binding energies in an early sample of bilayers differ from r²SCAN+rVV10's by 34% (144 cases, mostly below, and 50% at worst).", "In an early sample, Quantum ESPRESSO differs from VASP by 7% (47 cases, mostly below, and at worst −9.9 against +1.9 mV) in the step, and 11% (56 cases, mostly below, and 18% at worst) in the bridge's energy. Each such percentage is the sum of the differences' sizes over the sum of the values'. A later case can differ by more than the sample's worst.", "A Janus layer's own step differs between the codes through Quantum ESPRESSO's potentials, which were made for PBE. In one MoSSe layer its step is 11% under VASP's with PseudoDojo's and 5% over with SG15's, while harder potentials move VASP's by under 2%.", "Band edges and gaps weren't checked against measurements. These methods' gaps, HSE06's included, are usually under a free layer's quasiparticle gap."], "layers_from_the_bottom": [{"layer": "ZrS₂", "structure": "octahedral (T)", "r²SCAN+rVV10": {"own_lattice_constant_A": 3.677, "strain_percent": 0.45, "size_of_its_own_step_V": 0.0}}, {"layer": "GaSe-type GaInS₂ (S–In–Ga–S from the bottom)", "structure": "of GaSe's type", "r²SCAN+rVV10": {"own_lattice_constant_A": 3.709, "strain_percent": -0.44, "size_of_its_own_step_V": 0.424}}], "symmetry": "The two hollow stackings aren't related by symmetry, so they can differ in energy, and their dipoles needn't be opposite.", "lattice_constant_A": {"r²SCAN+rVV10": 3.693, "rev-vdW-DF2": 3.695, "optB86b-vdW": 3.688, "LDA": 3.634}, "binding_energy_in_the_lower_hollow_meV_per_A2": {"r²SCAN+rVV10": 16.07, "LDA": 11.04}, "stackings": {"first hollow": {"sites": "AbC AbbA", "spacing_A": {"r²SCAN+rVV10": 3.029, "rev-vdW-DF2": 2.935, "optB86b-vdW": 2.944, "LDA": 2.784}, "potential's_step_mV": {"r²SCAN+rVV10": 433.5, "rev-vdW-DF2": 378.4, "optB86b-vdW": 394.6, "LDA": 433.2, "HSE06-D3(BJ)": 433.6}, "upward_force_left_on_the_upper_layer_eV_per_A_per_cell": {"HSE06-D3(BJ)": -0.093}, "electrons_moved_up_1e12_per_cm2": {"r²SCAN+rVV10": [-0.12]}, "shear_mode_of_rigid_layers_per_cm": {"r²SCAN+rVV10": 17.3, "rev-vdW-DF2": 18.1, "optB86b-vdW": 18.0, "LDA": 19.5}, "breathing_mode_of_rigid_layers_per_cm": {"r²SCAN+rVV10": 33.2, "rev-vdW-DF2": 34.4, "optB86b-vdW": 34.2, "LDA": 36.6}, "gap_eV": {"r²SCAN+rVV10": 1.414, "rev-vdW-DF2": 1.117, "rev-vdW-DF2 with spin–orbit coupling": 1.106, "optB86b-vdW": 1.133, "LDA": 0.957, "HSE06": 1.903}, "valence_and_conduction_edges_against_the_vacuum_above_eV": {"r²SCAN+rVV10": [-6.259, -4.845], "rev-vdW-DF2": [-6.199, -5.082], "rev-vdW-DF2 with spin–orbit coupling": [-6.19, -5.084], "optB86b-vdW": [-6.166, -5.033], "LDA": [-6.074, -5.118], "HSE06": [-6.552, -4.649]}, "their_places": {"r²SCAN+rVV10": ["0.24 of the way from Γ to K, with 28% and 72% on the layers from the bottom", "M, with 99% and 1% on the layers from the bottom"], "rev-vdW-DF2 with spin–orbit coupling": ["0.24 of the way from Γ to K, with 35% and 65% on the layers from the bottom", "M, with 99% and 1% on the layers from the bottom"], "HSE06": ["0.24 of the way from Γ to K, with 26% and 74% on the layers from the bottom", "M, with 99% and 1% on the layers from the bottom"]}}, "second hollow": {"sites": "AbC BccB", "energy_over_the_first_hollow_meV_per_cell": {"r²SCAN+rVV10": 9.06, "optB86b-vdW": 13.48, "LDA": 18.94, "HSE06-D3(BJ)": 16.98}, "spacing_A": {"r²SCAN+rVV10": 3.114, "rev-vdW-DF2": 3.042, "optB86b-vdW": 3.047, "LDA": 2.919}, "potential's_step_mV": {"r²SCAN+rVV10": 416.3, "rev-vdW-DF2": 365.9, "optB86b-vdW": 379.0, "LDA": 409.7, "HSE06-D3(BJ)": 424.8}, "upward_force_left_on_the_upper_layer_eV_per_A_per_cell": {"HSE06-D3(BJ)": -0.092}, "electrons_moved_up_1e12_per_cm2": {"r²SCAN+rVV10": [0.09]}, "shear_mode_of_rigid_layers_per_cm": {"r²SCAN+rVV10": 14.0, "rev-vdW-DF2": 13.5, "optB86b-vdW": 13.6, "LDA": 12.9}, "breathing_mode_of_rigid_layers_per_cm": {"r²SCAN+rVV10": 33.0, "rev-vdW-DF2": 33.7, "optB86b-vdW": 33.6, "LDA": 34.6}, "gap_eV": {"r²SCAN+rVV10": 1.432, "rev-vdW-DF2": 1.15, "rev-vdW-DF2 with spin–orbit coupling": 1.139, "optB86b-vdW": 1.162, "LDA": 1.008, "HSE06": 1.929}, "valence_and_conduction_edges_against_the_vacuum_above_eV": {"r²SCAN+rVV10": [-6.285, -4.853], "rev-vdW-DF2": [-6.233, -5.083], "rev-vdW-DF2 with spin–orbit coupling": [-6.223, -5.084], "optB86b-vdW": [-6.2, -5.038], "LDA": [-6.129, -5.121], "HSE06": [-6.578, -4.649]}, "their_places": {"r²SCAN+rVV10": ["0.24 of the way from Γ to K, with 26% and 74% on the layers from the bottom", "M, with 99% and 1% on the layers from the bottom"], "rev-vdW-DF2 with spin–orbit coupling": ["0.24 of the way from Γ to K, with 33% and 67% on the layers from the bottom", "M, with 99% and 1% on the layers from the bottom"], "HSE06": ["0.24 of the way from Γ to K, with 24% and 76% on the layers from the bottom", "M, with 99% and 1% on the layers from the bottom"]}}, "bridge": {"sites": "midway between the hollows", "energy_over_the_first_hollow_meV_per_cell": {"r²SCAN+rVV10": 17.71, "LDA": 22.71, "HSE06-D3(BJ)": 28.42}, "spacing_A": {"r²SCAN+rVV10": 3.167, "LDA": 2.956}, "potential's_step_mV": {"r²SCAN+rVV10": 439.3, "LDA": 448.7, "HSE06-D3(BJ)": 442.2}, "upward_force_left_on_the_upper_layer_eV_per_A_per_cell": {"HSE06-D3(BJ)": -0.09}}, "eclipsed": {"sites": "AbC CaaC", "energy_over_the_first_hollow_meV_per_cell": {"r²SCAN+rVV10": 69.94, "optB86b-vdW": 72.98, "LDA": 64.32, "HSE06-D3(BJ)": 109.33}, "spacing_A": {"r²SCAN+rVV10": 3.636, "rev-vdW-DF2": 3.528, "optB86b-vdW": 3.525, "LDA": 3.424}, "potential's_step_mV": {"r²SCAN+rVV10": 487.0, "rev-vdW-DF2": 452.7, "optB86b-vdW": 464.5, "LDA": 530.1, "HSE06-D3(BJ)": 486.1}, "upward_force_left_on_the_upper_layer_eV_per_A_per_cell": {"HSE06-D3(BJ)": -0.082}}}, "sliding_between_the_hollows": {"change_in_the_step_from_the_first_to_the_second_mV": {"r²SCAN+rVV10": -17.2, "rev-vdW-DF2": -12.5, "optB86b-vdW": -15.7, "LDA": -23.5, "HSE06-D3(BJ)": -8.7}, "half_the_change_in_polarisation_pC_per_m": {"r²SCAN+rVV10": 0.076, "rev-vdW-DF2": 0.055, "optB86b-vdW": 0.069, "LDA": 0.104, "HSE06-D3(BJ)": 0.039}, "methods_agree_on_that_change's_sign": "yes", "methods_agree_on_the_lower_hollow": "yes", "barrier_from_the_lower_hollow_meV_per_cell": {"r²SCAN+rVV10": 17.92, "LDA": 24.01}, "barrier_from_the_lower_hollow_meV_per_A2": {"r²SCAN+rVV10": 1.517, "LDA": 2.099}, "barrier_from_the_higher_hollow_meV_per_cell": {"r²SCAN+rVV10": 8.86, "LDA": 5.06}, "largest_shear_stress_out_of_the_lower_hollow_MPa": {"r²SCAN+rVV10": 333.0, "optB86b-vdW": 373.0, "LDA": 434.0}}, "r²SCAN+rVV10_along_the_long_diagonal": {"shift_from_the_eclipsed_stacking_A": [0.0, 1.066, 2.132, 2.665, 3.198, 3.731, 4.264, 5.331], "energy_meV_per_cell": [69.94, 44.03, 0.0, 9.23, 17.71, 14.7, 9.06, 45.04], "spacing_A": [3.636, 3.374, 3.029, 3.094, 3.167, 3.152, 3.114, 3.389], "potential's_step_mV": [487.0, 473.7, 433.5, 440.1, 439.3, 425.9, 416.3, 465.1]}, "r²SCAN+rVV10_structure_in_the_first_hollow": {"cell_A": [[3.1984, -1.8466, 0.0], [3.1984, 1.8466, 0.0], [0.0, 0.0, 25.0]], "fractional_positions": {"S": "0.0000 0.0000 0.2831; 0.6667 0.6667 0.3979; 0.0000 0.0000 0.5190; 0.0000 0.0000 0.7159", "Zr": "0.3333 0.3333 0.3405", "In": "0.3333 0.3333 0.5699", "Ga": "0.3333 0.3333 0.6747"}}, "run_times": ["r²SCAN+rVV10 relaxation in VASP, 10 runs (3 to 4 atoms): 58 to 598 s each on 8 vCPUs (AMD EPYC, Intel Xeon).", "r²SCAN+rVV10 relaxation in VASP, 10 runs (4 to 7 atoms): 334 to 1,159 s each on 16 vCPUs (AMD EPYC, Intel Xeon).", "r²SCAN+rVV10 single point and bands in VASP, 2 runs (7 atoms): 190 to 259 s each on 32 vCPUs (AMD EPYC).", "r²SCAN+rVV10 single points in VASP, 2 runs (7 atoms): 921 to 1,529 s each on 16 vCPUs (AMD EPYC, Intel Xeon).", "rev-vdW-DF2 relaxation in VASP, 13 runs (3 to 7 atoms): 32 to 514 s each on 8 vCPUs (AMD EPYC, Intel Xeon).", "rev-vdW-DF2 relaxation in VASP, 5 runs (7 atoms): 273 to 682 s each on 16 vCPUs (AMD EPYC).", "rev-vdW-DF2 single point and bands in VASP, 2 runs (7 atoms): 130 to 248 s each on 16 vCPUs (Intel Xeon).", "rev-vdW-DF2 single point and bands with spin–orbit coupling in VASP, 2 runs (7 atoms): 1,031 to 1,134 s each on 32 vCPUs (AMD EPYC, Intel Xeon).", "rev-vdW-DF2 single points in VASP, 2 runs (7 atoms): 724 to 938 s each on 8 vCPUs (AMD EPYC, Intel Xeon).", "optB86b-vdW relaxation in VASP, 13 runs (3 to 7 atoms): 43 to 594 s each on 8 vCPUs (AMD EPYC, Intel Xeon).", "optB86b-vdW relaxation in VASP, 5 runs (7 atoms): 267 to 532 s each on 16 vCPUs (AMD EPYC, Intel Xeon).", "optB86b-vdW single point and bands in VASP, 2 runs (7 atoms): 174 to 181 s each on 16 vCPUs (AMD EPYC, Intel Xeon).", "optB86b-vdW single points in VASP, 2 runs (7 atoms): 590 to 613 s each on 8 vCPUs (AMD EPYC, Intel Xeon).", "LDA relaxation in VASP, 13 runs (3 to 7 atoms): 25 to 276 s each on 8 vCPUs (AMD EPYC, Intel Xeon).", "LDA relaxation in VASP, 5 runs (7 atoms): 435 to 653 s each on 16 vCPUs (AMD EPYC).", "LDA single point and bands in VASP, 2 runs (7 atoms): 213 to 222 s each on 16 vCPUs (AMD EPYC).", "LDA single points in VASP, 2 runs (7 atoms): 397 to 482 s each on 8 vCPUs (AMD EPYC, Intel Xeon).", "HSE06-D3(BJ) single point in VASP, 4 runs (7 atoms): 682 to 2,150 s each on 32 vCPUs (AMD EPYC).", "r²SCAN+rVV10 single points with spin in VASP, 2 runs (7 atoms): 555 to 612 s each on 16 vCPUs (AMD EPYC).", "r²SCAN+rVV10 single points of the layers, together and alone, in VASP, 2 runs (7 atoms): 292 to 364 s each on 16 vCPUs (AMD EPYC, Intel Xeon).", "r²SCAN+rVV10 relaxation in VASP (7 atoms): 587 s on 32 vCPUs (AMD EPYC)."]}